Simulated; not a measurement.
{"formula": "Rb6CuSi2O8", "space_group": "P-1", "property": "relaxed structure and formation energy", "method": {"name": "r²SCAN+U (U = 3 eV on Cu)", "program": "dft", "known_error": "On oxides, oxysalts and halides of mono- and divalent Cu in our tests, each left out of the fit of its elements' energies, it missed measured formation enthalpies by 0.02 eV per atom on average. Its competing phases and elements may have used any of our builds. Put on one zero, their energies agreed within 0.13 meV per atom in nine of ten, but about one magnetic run in fifty ended in another state."}, "notes": ["A learned potential took the relaxation's first steps, and DFT finished it. No distortion of lower symmetry was looked for, except any that an order of spins or orbitals brings, so the crystal may be unstable against one.", "The hull is built from a list of measured and predicted phases of these elements, in the same method. Most of those were relaxed by a learned potential and then loosely by DFT, which in a few left the potential's cell as it was.", "The energies of the metals with a U, and of O₂, F₂ and Cl₂, each have a shift that is fitted to measured formation enthalpies.", "A label such as Rb1 counts that element's sites, in the structure's order.", "The formation energy is relative to bcc Rb, Cu's fitted energy, diamond Si and O₂'s fitted energy.", "Our list of phases has no other structure of this formula, so none was compared.", "Its gap is called direct or indirect in the zone of the magnetic cell, which is twice as large as the crystal's primitive cell and folds its bands.", "In our tests on ten oxides and oxychlorides of divalent Cu, the gap in r²SCAN with a U missed measured ones by 0.4 eV on average, and was from 1.0 too narrow to 0.4 too wide.", "r²SCAN+U can choose the wrong magnetic order, or give one to a crystal that really has none."], "caution": "Some of these results are doubtful; see the notes after them.", "values": {"formation_energy_eV_per_atom": -2.218, "energy_above_hull_meV_per_atom": 0, "band_gap_eV": 2.15, "gap_is_direct": true, "least_direct_gap_eV": 2.15, "density_g_per_cm3": 3.91, "volume_Å3_per_atom": 19.01, "magnetic_order": "antiferromagnetic", "kind_of_order_is_decided_in_this_method": true, "net_moment_μB_per_formula_unit": 0.0, "dimensions_of_bonding": 3, "is_polar": false, "nearest_neighbours_Å": {"Si–O": 1.62, "Cu–O": 1.96, "Rb–O": 2.77}, "neighbours": {"Rb1": "6 O at 2.80 to 3.01 Å", "Rb2": "6 O at 2.86 to 3.26 Å and 1 Cu at 3.26 Å [1 more O at 3.50 Å]", "Rb3": "6 O at 2.77 to 3.23 Å", "Cu": "4 O (2 at 1.96 and 2 at 1.97 Å) [CuO₄ square, angles 80 to 100°]", "Si": "4 O (1 at 1.62, 1 at 1.63 and 2 at 1.67 Å) [SiO₄ tetrahedron, angles 98 to 112°]", "O1": "1 Si at 1.67 Å, 1 Cu at 1.97 Å (Si–O–Cu 91°) and 4 Rb at 2.78 to 3.17 Å", "O2": "1 Si at 1.63 Å and 6 Rb at 2.89 to 3.26 Å", "O3": "1 Si at 1.67 Å, 1 Cu at 1.96 Å (Si–O–Cu 91°) and 3 Rb (1 at 2.77, 1 at 2.89 and 1 at 3.01 Å)", "O4": "1 Si at 1.62 Å and 5 Rb at 2.80 to 2.96 Å"}, "shortest_distances_of_other_pairs_Å": {"Cu–Si": 2.61, "Rb–Si": 3.41, "Rb–Rb": 3.47}, "lowest_mixture_of_other_formulas": [{"formula": "Rb6Si2O7", "space_group": "P2_1/c", "share_of_atoms": 0.882, "formation_energy_eV_per_atom": -2.388, "structure_is_from": "the Materials Project"}, {"formula": "CuO", "space_group": "C2/c", "share_of_atoms": 0.118, "formation_energy_eV_per_atom": -0.813, "structure_is_from": "the Materials Project"}], "energy_above_that_mixture_meV_per_atom": -15}, "structure": {"cell": {"a": 6.457, "b": 6.901, "c": 7.76, "alpha": 84.72, "beta": 87.33, "gamma": 69.86}, "sites": [["Rb", "2i", 0.1999, 0.198, 0.5212], ["Rb", "2i", 0.2755, 0.3072, 0.0482], ["Rb", "2i", 0.3444, 0.6696, 0.3349], ["Cu", "1a", 0, 0, 0], ["Si", "2i", 0.2172, 0.7477, 0.7718], ["O", "2i", 0.0095, 0.0416, 0.2465], ["O", "2i", 0.1714, 0.5466, 0.7118], ["O", "2i", 0.2445, 0.7361, 0.9861], ["O", "2i", 0.4281, 0.7827, 0.6693]], "relaxed_in": "r²SCAN+U (U = 3 eV on Cu)", "before_relaxation": {"source": "a guess, made by putting other elements into another crystal's structure, and relaxing or resizing it with learned potentials", "space_group": "P-1", "cell": {"a": 6.484, "b": 6.941, "c": 7.76, "alpha": 84.59, "beta": 86.86, "gamma": 69.4}, "sites": [["Rb", "2i", 0.197, 0.2006, 0.523], ["Rb", "2i", 0.2729, 0.3096, 0.0513], ["Rb", "2i", 0.3489, 0.6737, 0.3325], ["Cu", "1a", 0, 0, 0], ["Si", "2i", 0.2195, 0.7483, 0.7705], ["O", "2i", 0.0078, 0.0409, 0.2465], ["O", "2i", 0.1733, 0.549, 0.7109], ["O", "2i", 0.2463, 0.736, 0.9848], ["O", "2i", 0.4299, 0.7825, 0.6674]]}}, "notes_on_the_results": {"notes": ["The lowest orders that were compared lie within 1 meV per magnetic atom of each other, so in this method the crystal would order only below about 10 K, if at all, unless other pairs of spins couple more strongly.", "Through its 4 O, Cu shares edges with 2 Si. Through its 4 O, Si shares an edge with 1 Cu. That count leaves out Rb.", "The relaxed crystal is itself among the listed phases, one built by analogy with a form of K₆CuSi₂O₈.", "Occupations of the d shells' natural orbitals, out of 1 for each spin, with U = 3 eV on Cu: Cu, majority 1.00 × 3, 0.99, 0.98 and minority 1.00 × 3, 0.97, 0.43.", "The electrons with a U may settle in several states, and this is the lowest that a search found in this cell."]}, "run_times": {"relaxation_and_ground_state": ["The learned potential PET-MAD, first guess at the structure, which DFT may not use (17 atoms): 13 s on 4 vCPUs (Intel Xeon).", "r²SCAN+U single point, 19 runs (spin-polarised): from 7 s (34 atoms, 18 k-points, light settings) to 71 s (34 atoms, 72 k-points) on 16 vCPUs, summing to 5.7 min.", "r²SCAN+U single point (17 atoms, 36 k-points, light settings): 11 s on 4 vCPUs (AMD EPYC).", "r²SCAN+U search for the lowest filling of the orbitals, 2 runs (spin-polarised, light settings): 22 s (17 atoms, 8 k-points) and 28 s (34 atoms, 6 k-points) on 4 vCPUs (Intel Xeon).", "r²SCAN+U relaxation (17 atoms, 36 k-points, spin-polarised, 4 steps): 20 s on 16 vCPUs (Intel Xeon).", "r²SCAN+U single point with band energies, 2 runs (34 atoms, 72 k-points, spin-polarised): 92 s (bands at 54 k-points) and 2.6 min (bands at 76 k-points) on 16 vCPUs (Intel Xeon).", "Together these used 2.8 vCPU-hours."]}}